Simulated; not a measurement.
{"formula": "CdS", "space_group": "P4_2/mnm", "property": "effective masses", "method": {"name": "r²SCAN+rVV10 without spin–orbit coupling or phonons, as the bare bands' conductivity masses, averaged over each edge's carriers at 300 K", "program": "The DFT code and BoltzTraP2 26.3.1", "known_error": "In our tests against HSE06 with spin–orbit coupling, r²SCAN's mean masses were 8% off for the electrons of 12 semiconductors and 13% off for the holes of nine, which were mostly too light."}, "notes": ["A carrier's mass is the harmonic mean over directions.", "The distance to the next band is the least at one k-point, among the states within 0.1 eV of the edge.", "Spin–orbit coupling splits a degenerate valence top, and can make the holes' density-of-states mass lighter.", "The remaining notes are on the crystal's structure and ground state.", "The gap in r²SCAN+rVV10 is typically 20 to 30% too narrow, by our tests."], "caution": "The crystal's structure or ground state is in some doubt; see the notes after the results.", "structure": {"cell": {"a": 7.077, "c": 4.196}, "sites": [["Cd", "4f", 0.1783, 0.1783, 0], ["S", "4g", 0.1852, 0.8148, 0]], "relaxed_in": "r²SCAN+rVV10", "starting_structure": "a calculated one from the Alexandria database"}, "values": {"electron_mass_mₑ": 0.18, "electron_masses_by_direction_mₑ": {"in the ab plane": 0.19, "along c": 0.16}, "electron_density_of_states_mass_mₑ": 0.17, "effective_density_of_conduction_states_at_300_K_per_cm3": 1.8e+18, "conduction_bottom_at": "Γ", "distance_to_the_next_conduction_band_eV": 1.79, "hole_mass_mₑ": 1.4, "hole_masses_by_direction_mₑ": {"in the ab plane": 1.5, "along c": 1.3}, "hole_density_of_states_mass_mₑ": 2.6, "effective_density_of_valence_states_at_300_K_per_cm3": 1.1e+20, "valence_top_at": "Γ", "distance_to_the_next_valence_band_eV": 0.0}, "measured": ["Measured on CdS (wurtzite, zincblende): electron mass 0.21 m_e (300 K).", "Measured on CdS (P63mc): electron mass 0.21 m_e (single crystal, in the basal plane).", "Measured on CdS (P63mc): electron mass 0.21 m_e (along c).", "Measured on CdS (P63mc): electron mass 0.2 m_e (300 K).", "Measured on CdS (wurtzite, P63mc): electron mass 0.205 m_e (in the basal plane).", "Measured on CdS (P63mc): electron mass 0.21 m_e (average weighted mass).", "Measured on CdS (wurtzite, P63mc): electron mass 0.205 m_e (along c).", "Measured on CdS (phase not stated): hole mass 0.8 m_e (weighted average).", "Measured on CdS (phase not stated): hole mass 0.7 m_e (in the basal plane, 4.2 K).", "Measured on CdS (wurtzite, P63mc): hole mass 0.81 m_e (along c, B valence band).", "Measured on CdS (P63mc): hole mass 0.8 m_e (density-of-states).", "Measured on CdS (wurtzite, P63mc): hole mass 0.7 m_e (in the basal plane, A valence band).", "Measured on CdS (wurtzite, P63mc): hole mass 0.7 m_e (in the basal plane, heavy hole)."], "ground_state": {"method": "r²SCAN+rVV10", "program": "dft", "energy_above_hull_meV_per_atom": 47, "magnetic_order": "none"}, "notes_on_the_results": {"notes": ["Three bands meet at the valence top, to within 5 meV.", "The remaining notes are on the crystal's structure and ground state.", "The crystal lies 47 meV per atom above another structure of this formula, a measured one (COD 1011054) in space group P6_3mc."]}, "run_times": {"this_property": ["r²SCAN+rVV10 single point with band energies, 3 runs (8 atoms, 48 k-points): from 10 s (bands at 36 k-points) to 13 s (bands at 76 k-points) on 4 vCPUs (AMD EPYC), summing to 35 s.", "r²SCAN+rVV10 single point with band energies, 3 runs (8 atoms, 48 k-points): from 6 s (bands at 91 k-points) to 27 s (bands at 320 k-points) on 16 vCPUs, summing to 43 s.", "BoltzTraP2, band interpolation and Boltzmann transport (8 atoms, 5 bands, 243 irreducible k-points): 8 s on 4 vCPUs (AMD EPYC).", "Together these used 14 vCPU-minutes."]}}